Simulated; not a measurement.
{"formula": "AgInSe2", "space_group": "I-42d", "property": "the gap and the moments in a hybrid functional", "method": {"name": "a hybrid functional, starting from the crystal as relaxed in r²SCAN+rVV10", "program": "dft", "settings": {"hybrid": "PBE0"}, "run_in": "PBE0", "as_run": ["The DFT code calculated the crystal as relaxed in r²SCAN+rVV10, with no atom moved, in PBE0, which has 25% exact exchange at every range, with the rest of exchange and correlation from PBE."], "in_general": "Bands and any moments are made self-consistent in the hybrid from the ground state's magnetic order, with atoms held and without spin–orbit coupling. The less a crystal screens, the more exact exchange it needs. In our tests against 125 nonmagnetic solids' measured gaps, HSE06 was mostly nearer where PBE0 gave under 5 eV, which averaged 0.5 too wide. PBE0 was nearer above. Beyond 6.5 eV both fell short. The DFT code gives the levels and the moments, and our own scripts find the band edges among them."}, "notes": ["The DFT code calculated the crystal as relaxed in r²SCAN+rVV10, with no atom moved, in PBE0, which has 25% exact exchange at every range, with the rest of exchange and correlation from PBE."], "structure": {"cell": {"a": 6.124, "c": 11.774}, "sites": [["Ag", "4a", 0, 0, 0], ["In", "4b", 0, 0, 0.5], ["Se", "8d", 0.2556, 0.25, 0.125]], "relaxed_in": "r²SCAN+rVV10", "starting_structure": "a measured one from the Crystallography Open Database"}, "values": {"band_gap_by_PBE0_in_eV": 1.52}, "notes_on_the_results": {"notes": ["Band gap (PBE0): 1.52 eV, direct, at Γ. r²SCAN+rVV10's own gap is 0.36 eV, and direct."]}, "run_times": {"this_calculation": ["PBE0 single point (8 atoms, 75 k-points): 97 s on 16 vCPUs (AMD EPYC).", "PBE0 single point with band energies (8 atoms, 75 k-points, bands at 1 k-point): 32 s on 16 vCPUs (AMD EPYC).", "Together these used 34 vCPU-minutes."]}}